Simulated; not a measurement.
{"formula": "Cu2MgGeSe4", "space_group": "I-42m", "property": "shifts of the vibrations at Γ with pressure", "method": {"name": "harmonic modes at Γ, from force constants by perturbation theory in r²SCAN, in cells with 2% less and more volume, with the shape and atoms relaxed", "program": "The DFT code, with our own scripts for the modes and their slopes", "known_error": "In our tests on 14 insulators without moments, half of 62 measured slopes, all under 10 cm⁻¹ per GPa, were met within 0.4, and nine in ten within 1.1."}, "notes": ["A Grüneisen parameter is −d ln ν/d ln V, and a slope is that times the frequency over the bulk modulus, both at zero pressure and 0 K.", "In our tests, two codes' Grüneisen parameters differed by up to 0.15 for lines above 170 cm⁻¹, and mostly by up to 0.4 for those from 90 to 150, and none under 90 was compared. For a line near 90 cm⁻¹ that pressure softens fast, they were −5.9 and −4.4.", "Polar modes are taken at their transverse frequencies.", "The remaining notes are on the crystal's structure and ground state.", "r²SCAN puts Cu's and Ag's filled d levels too high, so such a compound's gap is typically 0.6 to 1.1 eV too narrow, and can close."], "structure": {"cell": {"a": 5.72, "c": 11.06}, "sites": [["Cu", "4d", 0, 0.5, 0.25], ["Mg", "2a", 0, 0, 0], ["Ge", "2b", 0, 0, 0.5], ["Se", "8i", 0.2357, 0.2357, 0.3678]], "relaxed_in": "r²SCAN", "starting_structure": "a calculated one, made by putting other elements into a structure from the Materials Project or the Crystallography Open Database and relaxing it with the learned potential PET-OMat"}, "values": {"highest_mode_slope_cm-1_per_GPa": 5.9, "highest_mode_gruneisen_parameter": 1.29, "least_gruneisen_parameter_of_modes_from_50_cm-1": -2.2, "modes": [{"frequency_cm-1": 60, "symmetry": "E", "allowed_in": "Raman and infrared", "gruneisen_parameter": -2.2, "slope_cm-1_per_GPa": -2.1, "kinetic_energy_and_motion": "Se 51%, Cu 32%"}, {"frequency_cm-1": 68, "symmetry": "B1", "allowed_in": "Raman", "gruneisen_parameter": 0.1, "slope_cm-1_per_GPa": 0.1, "kinetic_energy_and_motion": "Cu 76%, Se 24%"}, {"frequency_cm-1": 92, "symmetry": "E", "allowed_in": "Raman and infrared", "gruneisen_parameter": 0.1, "slope_cm-1_per_GPa": 0.2, "kinetic_energy_and_motion": "Cu 49%, Se 37%"}, {"frequency_cm-1": 105, "symmetry": "B2", "allowed_in": "Raman and infrared", "gruneisen_parameter": -0.4, "slope_cm-1_per_GPa": -0.7, "kinetic_energy_and_motion": "Se 55%, Mg 22%, Ge 22%"}, {"frequency_cm-1": 146, "symmetry": "B2", "allowed_in": "Raman and infrared", "gruneisen_parameter": 2.2, "slope_cm-1_per_GPa": 5.2, "kinetic_energy_and_motion": "Cu 76%, Se 20%; stretches Cu–Se"}, {"frequency_cm-1": 166, "symmetry": "E", "allowed_in": "Raman and infrared", "gruneisen_parameter": 2.2, "slope_cm-1_per_GPa": 5.7, "kinetic_energy_and_motion": "Cu 53%, Se 37%; stretches Cu–Se"}, {"frequency_cm-1": 172, "symmetry": "A1", "allowed_in": "Raman", "gruneisen_parameter": 1.19, "slope_cm-1_per_GPa": 3.2, "kinetic_energy_and_motion": "Se 100%"}, {"frequency_cm-1": 173, "symmetry": "A2", "allowed_in": "neither Raman nor infrared", "gruneisen_parameter": 1.72, "slope_cm-1_per_GPa": 4.7, "kinetic_energy_and_motion": "Se 100%; stretches Cu–Se"}, {"frequency_cm-1": 187, "symmetry": "E", "allowed_in": "Raman and infrared", "gruneisen_parameter": 2.56, "slope_cm-1_per_GPa": 7.6, "kinetic_energy_and_motion": "Se 56%, Cu 43%; stretches Cu–Se"}, {"frequency_cm-1": 191, "symmetry": "A1", "allowed_in": "Raman", "gruneisen_parameter": 1.53, "slope_cm-1_per_GPa": 4.6, "kinetic_energy_and_motion": "Se 100%"}, {"frequency_cm-1": 204, "symmetry": "B1", "allowed_in": "Raman", "gruneisen_parameter": 2.07, "slope_cm-1_per_GPa": 6.7, "kinetic_energy_and_motion": "Se 76%, Cu 24%; stretches Cu–Se"}, {"frequency_cm-1": 251, "symmetry": "E", "allowed_in": "Raman and infrared", "gruneisen_parameter": 1.41, "slope_cm-1_per_GPa": 5.6, "kinetic_energy_and_motion": "Ge 56%, Se 44%; stretches Ge–Se"}, {"frequency_cm-1": 257, "symmetry": "B2", "allowed_in": "Raman and infrared", "gruneisen_parameter": 1.68, "slope_cm-1_per_GPa": 6.8, "kinetic_energy_and_motion": "Se 47%, Ge 45%; stretches Ge–Se"}, {"frequency_cm-1": 267, "symmetry": "E", "allowed_in": "Raman and infrared", "gruneisen_parameter": 1.88, "slope_cm-1_per_GPa": 7.9, "kinetic_energy_and_motion": "Mg 81%, Se 17%"}, {"frequency_cm-1": 290, "symmetry": "B2", "allowed_in": "Raman and infrared", "gruneisen_parameter": 1.29, "slope_cm-1_per_GPa": 5.9, "kinetic_energy_and_motion": "Mg 64%, Se 20%, Ge 16%"}], "bulk_modulus_GPa": 63, "percent_change_of_axes_for_1_percent_of_volume": {"a": 0.31, "c": 0.38}}, "ground_state": {"method": "r²SCAN", "program": "dft", "energy_above_hull_meV_per_atom": 18, "magnetic_order": "none"}, "notes_on_the_results": {"notes": ["A separate calculation of its harmonic spectrum, by frozen waves, found no imaginary mode at its own wavevectors."]}, "run_times": {"this_property": ["r²SCAN relaxation in a fixed cell, 5 runs (8 atoms, 200 k-points): from 20 s (1 step) to 35 s (3 steps) on 4 vCPUs (AMD EPYC), summing to 2.1 min.", "r²SCAN DFPT Γ-point phonons with their ground state, 3 runs (8 atoms, 200 k-points): 31 to 33 s each on 16 vCPUs (AMD EPYC), summing to 95 s.", "Together these used 34 vCPU-minutes."]}}